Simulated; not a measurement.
{"formula": "Ca(OH)I·4H2O", "space_group": "P-1", "property": "refractive index and optical absorption", "method": {"name": "r²SCAN+rVV10 by independent particles, moved to HSE06's gap, without excitons, local fields, phonons or spin–orbit coupling", "program": "dft", "known_error": "In our tests on 54 crystals with direct gaps over 1.2 eV, it missed the refractive index measured below the gap by 3% on average, while Abbe numbers were about a quarter too high, and absorption near the edge was often only half the measured."}, "notes": ["Local fields would lower the index and the absorption most for light polarised perpendicular to its layers. In our tests on four layered semiconductors, that index less the one within the layers was 0.2 to 0.6 too high, so a large birefringence may be half the real one, and a small one many times too small or of the wrong sign. If p, d or f levels of I form a band edge, spin–orbit coupling mixes them, which can shrink the spread between polarisations.", "The remaining notes are on the crystal's structure and ground state.", "The gap in r²SCAN+rVV10 is typically 20 to 30% too narrow, by our tests.", "With spin–orbit coupling a gap in r²SCAN+rVV10 is usually too narrow, so it needn't be nearer the real one than the gap without."], "caution": "Some of these results are doubtful; see the notes after them.", "structure": {"cell": {"a": 5.633, "b": 7.471, "c": 8.179, "alpha": 89.8, "beta": 86.31, "gamma": 72.42}, "sites": [["Ca", "2i", 0.1721, 0.2131, 0.4881], ["O", "2i", 0.1205, 0.9308, 0.6425], ["O", "2i", 0.1612, 0.5134, 0.6396], ["O", "2i", 0.1986, 0.6843, 0.322], ["O", "2i", 0.4612, 0.338, 0.3402], ["O", "2i", 0.4564, 0.9199, 0.3508], ["H", "2i", 0.0613, 0.9486, 0.7577], ["H", "2i", 0.1077, 0.5087, 0.7548], ["H", "2i", 0.1453, 0.6983, 0.2098], ["H", "2i", 0.2869, 0.8296, 0.645], ["H", "2i", 0.3029, 0.547, 0.3315], ["H", "2i", 0.311, 0.5582, 0.6444], ["H", "2i", 0.3636, 0.8263, 0.3396], ["H", "2i", 0.4486, 0.312, 0.2252], ["H", "2i", 0.4803, 0.0683, 0.7615], ["I", "2i", 0.1664, 0.2166, 0.0086]], "relaxed_in": "r²SCAN+rVV10", "starting_structure": "a guess, made by putting other elements into another crystal's structure, and relaxing or resizing it with learned potentials"}, "values": {"refractive_index_at_long_wavelengths": 1.7, "electronic_permittivity": 2.87, "refractive_index_at_589_nm": 1.72, "refractive_index_at_589_nm_by_polarisation": {"at 38° from b": 1.71, "at 53° from b": 1.72, "at 30° from c": 1.74}, "birefringence_at_long_wavelengths": 0.023, "birefringence_at_589_nm": 0.023, "abbe_number": 34, "onset_of_direct_absorption_at_1_per_μm_eV": 4.52, "onset_above_band_gap_eV": 0.11, "onset_of_direct_absorption_at_10_per_μm_eV": 5.82, "direct_absorption_at_589_nm_per_μm": 0, "efficiency_of_an_ideal_solar_cell_0.5_μm_thick_by_direct_absorption_percent": 0.0}, "ground_state": {"method": "r²SCAN+rVV10", "program": "dft", "energy_above_hull_meV_per_atom": 0, "magnetic_order": "none"}, "notes_on_the_results": {"notes": ["Every transition is moved up by 0.66 eV, which makes the least direct gap 4.43 eV, as in HSE06. That is also its band gap, to within 0.02 eV.", "The transition across r²SCAN+rVV10's least direct gap, at Γ, is allowed: its Kane energy 2|p|²/m is 1.50 eV, as a mean over polarisations.", "Some polarisation reaches 1 per μm at 4.44 eV, and at 5.78 eV all of them do, a spread of 1.34 eV. The first polarisation lies nearly perpendicular to the ac plane and the last perpendicular to the ab plane, 88° apart.", "Up to 11 eV, the mean ε₂, smoothed by 0.1 eV, has a peak of 4.7 at 7.4 eV.", "Spin–orbit coupling, which is left out, narrows the least direct gap by 0.14 eV, and may move the onsets by as much.", "The onsets share the error of HSE06's gap. In our tests on crystals other than halides to which it gave 4 to 6 eV, HSE06 missed 14 measured band gaps by 0.4 eV on average, nearly always too narrow, and 28 edges of absorption by as much, either way."]}, "run_times": {"this_property": ["HSE06 single point with band energies (32 atoms, 18 k-points, bands at 6 k-points): 24 s on 16 vCPUs (Intel Xeon).", "r²SCAN+rVV10 single point with independent-particle optics (32 atoms, 60 k-points, 155 bands, k·p interpolation between the k-points): 51 s on 16 vCPUs (Intel Xeon).", "r²SCAN+rVV10 single point with independent-particle optics (32 atoms, 60 k-points, 1 k-point for the optics, 60 empty bands): 30 s on 16 vCPUs (Intel Xeon).", "Together these used 28 vCPU-minutes."]}}